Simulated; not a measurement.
{"formula": "Y4Ir2Ga", "space_group": "R-3m", "property": "relaxed structure and formation energy", "method": {"name": "r²SCAN", "program": "dft", "known_error": "On alloys and other crystals with few anions or none in our tests, it missed measured formation enthalpies by 0.05 eV per atom and volumes by 1.5% on average. Its competing phases and elements may have used any of our builds. Put on one zero, their energies agreed within 0.13 meV per atom in nine of ten, but about one magnetic run in fifty ended in another state."}, "notes": ["A learned potential took the relaxation's first steps, and DFT finished it. No distortion of lower symmetry was looked for, except any that an order of spins or orbitals brings, so the crystal may be unstable against one.", "The values with spin–orbit coupling rest on a further run, with no atom moved. All the others leave it out.", "The hull is built from a list of measured and predicted phases of these elements, in the same method. Most of those were relaxed by a learned potential and then loosely by DFT, which in a few left the potential's cell as it was.", "In our tests the cohesive energies of 22 transition metals missed by 0.4 eV per atom on average, and a compound carries its elements' errors in proportion.", "The states at the Fermi level are averaged over about 0.1 eV.", "A label such as Y1 counts that element's sites, in the structure's order.", "The formation energy is relative to hcp Y (ferromagnetic in r²SCAN, unlike the real metal; the moments lower that metal by about 40 meV per Y atom), fcc Ir and α-Ga.", "Our list of phases has no other structure of this formula, so none was compared."], "structure": {"cell": {"a": 4.873, "c": 23.659}, "sites": [["Y", "6c", 0, 0, 0.1285], ["Y", "6c", 0, 0, 0.3801], ["Ir", "6c", 0, 0, 0.2514], ["Ga", "3a", 0, 0, 0]], "relaxed_in": "r²SCAN", "before_relaxation": {"source": "a calculated one from the Alexandria database", "space_group": "R-3m", "cell": {"a": 4.895, "c": 23.852}, "sites": [["Y", "6c", 0, 0, 0.1285], ["Y", "6c", 0, 0, 0.38], ["Ir", "6c", 0, 0, 0.2513], ["Ga", "3a", 0, 0, 0]]}}, "values": {"formation_energy_eV_per_atom": -0.766, "energy_above_hull_meV_per_atom": 62, "cohesive_energy_eV_per_atom": 5.56, "band_gap_eV": 0.0, "states_at_fermi_level_per_eV_per_atom": 0.52, "unenhanced_sommerfeld_coefficient_mJ_per_K2_per_mol_of_atoms": 1.22, "density_g_per_cm3": 8.29, "volume_Å3_per_atom": 23.17, "magnetic_order": "none", "formation_energy_with_spin_orbit_eV_per_atom": -0.758, "band_gap_with_spin_orbit_eV": 0.0, "states_at_fermi_level_with_spin_orbit_per_eV_per_atom": 0.53, "dimensions_of_bonding": 3, "is_polar": false, "nearest_neighbours_Å": {"Y–Ir": 2.91, "Y–Ga": 3.02}, "neighbours": {"Y1": "4 Ir (1 at 2.91 and 3 at 3.02 Å), 1 Ga at 3.04 Å and 6 Y (3 at 3.34 and 3 at 3.41 Å)", "Y2": "4 Ir (3 at 2.93 and 1 at 3.05 Å), 3 Ga at 3.02 Å and 6 Y (3 at 3.41 and 3 at 3.58 Å)", "Ir": "8 Y at 2.91 to 3.05 Å and 3 Ga at 3.42 Å", "Ga": "8 Y (6 at 3.02 and 2 at 3.04 Å) and 6 Ir at 3.42 Å"}, "lowest_mixture_of_other_formulas": [{"formula": "Y5Ir3", "space_group": "P4/ncc", "share_of_atoms": 0.653, "formation_energy_eV_per_atom": -0.832, "structure_is_from": "the Materials Project"}, {"formula": "YGa", "space_group": "Cmcm", "share_of_atoms": 0.204, "formation_energy_eV_per_atom": -0.764, "structure_is_from": "the Materials Project"}, {"formula": "Y3Ir2Ga2", "space_group": "Pbcm", "share_of_atoms": 0.143, "formation_energy_eV_per_atom": -0.908, "structure_is_from": "Alexandria"}], "energy_above_that_mixture_meV_per_atom": 62}, "notes_on_the_results": {"notes": ["No lower state came from starting with parallel spins."]}, "run_times": {"relaxation_and_ground_state": ["The learned potential PET-MAD, first guess at the structure, which DFT may not use (7 atoms): 19 s on 4 vCPUs (AMD EPYC).", "r²SCAN single point, 5 runs (7 atoms): from 6 s (196 k-points, light settings) to 11 s (500 k-points) on 4 vCPUs (AMD EPYC), summing to 42 s.", "r²SCAN relaxation (7 atoms, 256 k-points, 5 steps): 14 s on 4 vCPUs (AMD EPYC).", "r²SCAN relaxation (7 atoms, 500 k-points, 4 steps): 7 s on 16 vCPUs (AMD EPYC).", "r²SCAN single point with band energies (7 atoms, 256 k-points, bands at 154 k-points): 12 s on 4 vCPUs (AMD EPYC).", "r²SCAN single point with density of states (7 atoms, 108 k-points, 864-point k-mesh for the density of states): 12 s on 4 vCPUs (AMD EPYC).", "r²SCAN+SOC single point with density of states (7 atoms, 108 k-points, 864-point k-mesh for the density of states): 12 s on 16 vCPUs (AMD EPYC).", "Together these used 12 vCPU-minutes."]}}